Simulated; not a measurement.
{"material": "amorphous SiO₂/largely crystalline HfO₂ with an oxide layer of 75% Ca and 25% Nb", "family": "dipole layers between amorphous silica and largely crystalline hafnia", "design": {"dopant": "Nb", "codopant": "Ca", "share": 75}, "added_cations_1e14_per_cm2": {"Ca": 5.44, "Nb": 1.81}, "method": "Learned potentials made this structure. NEP89 quenched the two films, and PET-MAD relaxed them, and then, with every mass set to 25 u, melted the middle of the stack at 5000 K, held it at 3200 K for 4.5 ps, cooled it to 1400 K in 9 ps and then to 100 K, and relaxed it. r²SCAN at 500 eV (PAW, Γ point, dipole correction) then relaxed it for up to 12 steps, towards 0.12 eV/Å. Atoms tagged 0 stayed where the potentials put them, and those tagged 2 moved as one body. The undoped stacks' and crystalline oxides' values were calculated beforehand in the DFT code, with the same PAW files. A threshold shift is the vacuum step of a blank, which is the same stack with a layer of HfO₂, less this stack's.", "check_against_measurements": "This method missed its check: for six elements, differences between mean shifts were 0.32 V off, where 0.25 was allowed and predicting no change gives 0.44. That supports a large change's direction, and not its size. The other quantities are unchecked. No measured shift was compared for Ca. No measured shift was compared for Nb.", "limits": "There is no silicon channel, gate metal or fixed charge, and the layer was put at the interface by hand. The potentials have no explicit long-range electrostatics. PET-MAD's energies favour large dipoles more than r²SCAN's do, so it probably exaggerates differences between layers. The slab's free faces can set its gap. The melt's height is fixed by an assumed volume for each oxide, which the added thickness mostly repeats.", "note": "This is one small glass. Its step scatters from glass to glass by 0.6 to 1.2 V, depending on the layer, so only the mean of many is a prediction. A state's shares are as the DFT code divides it among the atoms, and another division would give other shares.", "zero_of_the_shifts": "The blank only adds HfO₂ to HfO₂, which should shift nothing, yet its vacuum step lies 0.26 ± 0.05 V from that of the stack with no layer, for an unknown cause. So the zero of these shifts is unsure by about that much, and those from the blank were mostly more negative than the measured ones.", "threshold_shift_of_all_cells_V": {"mean": -0.777, "standard_error": 0.077, "cells": 128, "mean_from_the_stack_with_no_layer": -0.513}, "r2SCAN": {"vacuum_step_hafnia_less_silica_eV": 0.473, "slab_gap_eV": 3.641, "highest_filled_state_shares": {"O": 0.93, "Si": 0.0, "Hf": 0.04, "Ca": 0.03, "Nb": 0.0}, "lowest_empty_state_shares": {"O": 0.72, "Si": 0.22, "Hf": 0.0, "Ca": 0.05, "Nb": 0.01}, "threshold_shift_V": -2.396, "largest_force_left_eV_per_angstrom": 0.096, "dopants": {"Ca": {"effective_coordination_number": 4.66, "oxygen_bond_angstrom": 2.331, "share_of_its_oxygens_on_Si": 0.2, "share_of_its_oxygens_on_Hf": 0.6}, "Nb": {"effective_coordination_number": 4.65, "oxygen_bond_angstrom": 1.931, "share_of_its_oxygens_on_Si": 0.0, "share_of_its_oxygens_on_Hf": 0.64}}, "Si_O_Si_bridges": 47, "oxygens_on_one_Si": 2, "O_O_bonds": 0}, "structure_from_the_learned_potentials": {"cell_angstrom": [10.5, 10.5, 29.0], "elements": "O O O O O Si O Si O O O O Si O Si O Si O Si O O O O Si O Si Si Si O Si O O O Si O Si Si O Si Si O O Si O O Si O Si O O O O O O O Si Si O O O O Si O O O O O O Si O O Si O O O O Hf O Hf Hf Hf Hf O O O O O O O Hf O O O O O O Hf O Hf Hf O O O O O O Hf O O O O Hf O Hf O O O Hf O Hf O O O O Hf O O O O O Hf Hf Hf O O Hf Hf O O Hf O Hf Hf Hf O O O O O O Ca Nb O O Ca Ca Ca Ca Nb O Ca O O", "tags": "1110100010101001100111111110100100011111110100100011001110100000010000101121112222212122212111212212111121221121212122222211221222121111121121121111111111111111111", "positions_angstrom": [[3.814, 2.053, 10.073], [2.718, 7.742, 9.989], [6.05, 5.625, 11.641], [7.817, 4.798, 8.043], [0.211, 4.224, 12.171], [1.522, 1.25, 6.293], [5.402, 3.393, 7.786], [4.64, 0.647, 6.424], [6.237, 10.32, 12.964], [2.52, 8.545, 5.473], [4.227, 4.758, 9.817], [1.077, 5.396, 6.773], [4.305, 0.641, 9.422], [9.558, 6.74, 8.004], [8.636, 4.002, 6.887], [9.676, 0.84, 9.477], [3.236, 7.709, 11.524], [3.071, 0.876, 6.178], [10.462, 2.067, 8.646], [4.484, 8.68, 11.87], [10.406, 8.024, 13.811], [7.689, 6.749, 9.954], [4.02, 0.917, 12.463], [9.951, 5.471, 11.475], [10.142, 1.579, 11.916], [0.535, 8.196, 12.378], [5.005, 10.211, 11.961], [1.106, 8.886, 6.19], [8.554, 5.716, 12.262], [4.436, 5.568, 5.791], [0.708, 10.421, 5.73], [0.661, 2.894, 9.875], [4.964, 9.688, 5.79], [10.241, 6.297, 6.585], [1.336, 2.779, 5.687], [7.638, 9.476, 12.816], [4.591, 5.027, 11.36], [8.328, 10.208, 11.541], [3.593, 2.274, 11.67], [9.75, 0.255, 11.026], [3.589, 6.169, 11.953], [9.598, 5.012, 9.968], [2.011, 4.146, 6.319], [0.25, 9.509, 11.388], [1.316, 8.785, 7.817], [4.153, 4.334, 8.271], [2.072, 2.506, 12.095], [5.995, 3.208, 6.262], [0.04, 7.7, 5.807], [4.352, 5.691, 7.412], [2.153, 8.204, 12.584], [0.276, 6.846, 11.456], [7.597, 3.036, 6.156], [9.241, 5.176, 5.918], [2.972, 10.224, 9.376], [0.615, 2.798, 11.487], [7.36, 6.556, 11.549], [9.753, 3.099, 7.628], [7.245, 7.945, 12.361], [5.626, 4.54, 5.397], [3.855, 8.33, 7.711], [4.02, 8.399, 6.082], [4.667, 7.1, 5.346], [5.421, 1.825, 5.658], [1.115, 1.322, 7.838], [5.418, 0.06, 10.436], [2.792, 3.655, 7.673], [5.012, 0.698, 8.008], [2.661, 8.774, 8.734], [3.067, 4.83, 5.277], [4.408, 3.607, 12.144], [8.626, 5.834, 8.973], [5.338, 0.916, 16.316], [4.015, 8.058, 17.72], [2.204, 1.939, 23.721], [5.734, 5.49, 20.046], [3.925, 9.196, 19.701], [0.295, 5.416, 18.046], [7.454, 8.336, 23.294], [2.202, 5.75, 22.199], [0.453, 8.338, 23.297], [0.454, 3.086, 23.296], [7.454, 6.863, 21.906], [9.26, 0.194, 20.003], [0.453, 9.588, 21.712], [9.229, 7.339, 16.32], [0.454, 1.615, 21.907], [5.704, 7.192, 23.72], [0.454, 4.338, 21.714], [5.67, 6.723, 18.364], [9.201, 9.63, 23.668], [5.646, 8.15, 19.855], [2.136, 5.426, 19.951], [9.23, 0.892, 16.241], [9.202, 1.939, 23.72], [5.934, 6.109, 16.137], [3.954, 8.336, 23.298], [7.452, 1.614, 21.906], [5.688, 1.455, 18.35], [5.703, 5.75, 22.198], [7.284, 8.043, 17.983], [2.211, 2.928, 19.812], [5.725, 2.948, 19.791], [2.634, 0.982, 16.281], [2.203, 7.19, 23.723], [9.175, 8.212, 19.748], [5.702, 0.501, 22.196], [9.203, 7.19, 23.722], [5.706, 0.214, 20.071], [2.273, 8.103, 19.769], [3.951, 4.336, 21.715], [0.503, 9.271, 19.617], [7.453, 9.587, 21.711], [2.111, 6.586, 18.125], [3.951, 9.586, 21.713], [3.954, 0.089, 18.258], [2.201, 9.631, 23.671], [2.202, 0.501, 22.197], [0.454, 6.864, 21.907], [9.203, 0.502, 22.195], [5.703, 1.94, 23.721], [5.702, 4.382, 23.673], [7.427, 0.354, 18.18], [9.17, 5.445, 20.067], [7.453, 3.086, 23.297], [3.953, 1.614, 21.908], [2.102, 6.102, 16.16], [3.953, 6.863, 21.91], [7.451, 4.337, 21.713], [2.2, 4.381, 23.673], [7.462, 4.089, 19.608], [9.203, 5.751, 22.198], [7.437, 9.389, 19.587], [3.939, 2.706, 17.957], [0.53, 2.635, 17.976], [2.172, 1.464, 18.326], [3.922, 4.068, 19.588], [9.203, 4.38, 23.67], [2.172, 0.2, 20.057], [9.375, 1.337, 18.128], [5.704, 9.632, 23.67], [0.405, 4.053, 19.543], [9.222, 6.838, 18.262], [3.953, 3.086, 23.298], [9.093, 2.924, 19.552], [0.532, 7.946, 18.025], [2.419, 8.937, 15.649], [5.099, 8.919, 15.32], [7.468, 5.467, 18.084], [3.993, 5.488, 18.151], [7.304, 1.12, 15.223], [3.844, 9.838, 16.363], [8.61, 4.626, 15.43], [6.077, 3.34, 15.084], [7.232, 8.039, 15.672], [3.999, 2.613, 15.685], [3.777, 7.052, 15.181], [0.033, 9.392, 15.831], [7.023, 4.447, 16.214], [8.217, 9.618, 14.284], [0.014, 5.963, 15.237], [0.537, 0.068, 18.059], [7.139, 2.967, 17.604]]}, "structure_after_r2SCAN": {"cell_angstrom": [10.5, 10.5, 29.0], "elements": "O O O O O Si O Si O O O O Si O Si O Si O Si O O O O Si O Si Si Si O Si O O O Si O Si Si O Si Si O O Si O O Si O Si O O O O O O O Si Si O O O O Si O O O O O O Si O O Si O O O O Hf O Hf Hf Hf Hf O O O O O O O Hf O O O O O O Hf O Hf Hf O O O O O O Hf O O O O Hf O Hf O O O Hf O Hf O O O O Hf O O O O O Hf Hf Hf O O Hf Hf O O Hf O Hf Hf Hf O O O O O O Ca Nb O O Ca Ca Ca Ca Nb O Ca O O", "tags": "1110100010101001100111111110100100011111110100100011001110100000010000101121112222212122212111212212111121221121212122222211221222121111121121121111111111111111111", "positions_angstrom": [[3.78, 2.078, 10.022], [2.669, 7.75, 9.988], [6.022, 5.703, 11.558], [7.817, 4.798, 8.043], [0.052, 4.168, 12.181], [1.522, 1.25, 6.293], [5.402, 3.393, 7.786], [4.64, 0.647, 6.424], [6.149, 10.399, 12.871], [2.52, 8.545, 5.473], [4.19, 4.788, 9.797], [1.077, 5.396, 6.773], [4.267, 0.653, 9.405], [9.558, 6.74, 8.004], [8.636, 4.002, 6.887], [9.637, 0.873, 9.458], [3.133, 7.677, 11.539], [3.071, 0.876, 6.178], [10.462, 2.067, 8.646], [4.333, 8.695, 11.884], [10.027, 8.103, 13.547], [7.711, 6.793, 9.92], [3.872, 0.922, 12.388], [9.879, 5.445, 11.46], [10.301, 1.488, 11.9], [0.4, 8.166, 12.253], [4.875, 10.21, 11.947], [1.106, 8.886, 6.19], [8.509, 5.797, 12.252], [4.436, 5.568, 5.791], [0.708, 10.421, 5.73], [0.669, 2.898, 9.866], [4.964, 9.688, 5.79], [10.241, 6.297, 6.585], [1.336, 2.779, 5.687], [7.564, 9.541, 12.788], [4.584, 5.049, 11.339], [8.347, 10.278, 11.574], [3.595, 2.33, 11.623], [9.768, 0.24, 10.985], [3.535, 6.145, 11.934], [9.521, 4.947, 9.968], [2.011, 4.146, 6.319], [0.233, 9.44, 11.189], [1.316, 8.785, 7.817], [4.153, 4.334, 8.271], [2.116, 2.741, 12.076], [5.995, 3.208, 6.262], [0.04, 7.7, 5.807], [4.352, 5.691, 7.412], [2.006, 8.098, 12.604], [0.258, 6.777, 11.352], [7.597, 3.036, 6.156], [9.241, 5.176, 5.918], [2.934, 10.242, 9.336], [0.622, 2.81, 11.482], [7.326, 6.635, 11.508], [9.753, 3.099, 7.628], [7.132, 8.039, 12.256], [5.626, 4.54, 5.397], [3.855, 8.33, 7.711], [4.02, 8.399, 6.082], [4.667, 7.1, 5.346], [5.421, 1.825, 5.658], [1.115, 1.322, 7.838], [5.336, 0.026, 10.424], [2.792, 3.655, 7.673], [5.012, 0.698, 8.008], [2.661, 8.774, 8.734], [3.067, 4.83, 5.277], [4.517, 3.594, 12.052], [8.626, 5.834, 8.973], [4.585, 1.144, 16.022], [3.393, 8.304, 17.365], [1.442, 2.043, 23.426], [4.976, 5.621, 19.744], [3.198, 9.36, 19.394], [-0.46, 5.551, 17.739], [6.692, 8.441, 22.999], [1.441, 5.855, 21.904], [-0.308, 8.442, 23.002], [-0.308, 3.19, 23.002], [6.692, 6.968, 21.611], [8.502, 0.325, 19.709], [-0.309, 9.692, 21.417], [8.443, 7.368, 16.026], [-0.307, 1.719, 21.612], [4.943, 7.296, 23.426], [-0.308, 4.442, 21.419], [4.922, 6.896, 18.082], [8.44, 9.735, 23.373], [4.902, 8.288, 19.577], [1.352, 5.559, 19.659], [8.544, 1.211, 15.968], [8.441, 2.043, 23.425], [5.198, 6.326, 15.84], [3.193, 8.441, 23.003], [6.691, 1.718, 21.611], [4.941, 1.631, 18.072], [4.941, 5.854, 21.904], [6.562, 8.207, 17.712], [1.467, 3.066, 19.555], [4.963, 3.084, 19.526], [1.895, 1.171, 16.017], [1.442, 7.294, 23.428], [8.433, 8.355, 19.471], [4.941, 0.605, 21.901], [8.442, 7.294, 23.427], [4.964, 0.347, 19.764], [1.551, 8.24, 19.39], [3.19, 4.44, 21.42], [-0.241, 9.404, 19.323], [6.691, 9.692, 21.416], [1.31, 6.71, 17.85], [3.19, 9.691, 21.418], [3.218, 0.288, 17.972], [1.439, 9.736, 23.376], [1.441, 0.606, 21.902], [-0.308, 6.969, 21.612], [8.442, 0.606, 21.9], [4.942, 2.045, 23.426], [4.941, 4.486, 23.378], [6.685, 0.526, 17.857], [8.413, 5.581, 19.76], [6.692, 3.19, 23.002], [3.192, 1.718, 21.613], [1.37, 6.273, 15.881], [3.191, 6.967, 21.615], [6.69, 4.442, 21.418], [1.439, 4.485, 23.379], [6.685, 4.238, 19.317], [8.442, 5.855, 21.903], [6.702, 9.554, 19.297], [3.181, 2.897, 17.692], [-0.196, 2.794, 17.715], [1.436, 1.617, 18.067], [3.166, 4.233, 19.305], [8.441, 4.484, 23.375], [1.431, 0.317, 19.765], [8.656, 1.5, 17.863], [4.942, 9.736, 23.375], [-0.353, 4.187, 19.265], [8.451, 6.974, 17.993], [3.192, 3.19, 23.003], [8.318, 3.074, 19.239], [-0.25, 8.099, 17.705], [1.73, 9.15, 15.366], [4.402, 9.189, 14.95], [6.701, 5.63, 17.79], [3.22, 5.703, 17.888], [6.615, 1.312, 15.04], [3.155, 10.053, 16.067], [7.853, 4.674, 15.119], [5.254, 3.573, 14.821], [6.504, 8.235, 15.456], [3.207, 2.846, 15.457], [3.068, 7.261, 14.959], [-0.6, 9.532, 15.627], [6.266, 4.635, 15.924], [7.946, 9.665, 14.304], [-0.726, 6.003, 15.046], [-0.2, 0.216, 17.776], [6.32, 3.162, 17.308]]}, "run_times": ["melt and quench of 2 cells with the learned potential PET-MAD, 64 runs (163 atoms): 3,437 to 7,328 s each on 4 vCPUs (AMD EPYC).", "r²SCAN relaxation, 128 runs (163 atoms): 124 to 927 s each on 16 vCPUs (AMD EPYC, Intel Xeon).", "HSE06 single point, 4 runs (163 atoms): 582 to 1,084 s each on 16 vCPUs (AMD EPYC, Intel Xeon)."]}